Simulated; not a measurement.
{"formula": "Cs2Rb3InCl6", "space_group": "C2/m", "property": "band gap", "method": {"name": "HSE06, without phonons or spin–orbit coupling, but for the values that name the coupling", "program": "dft"}, "notes": ["Coordinates of k are in the reciprocal axes of the conventional cell."], "structure": {"cell": {"a": 20.498, "b": 4.683, "c": 9.421, "beta": 103.94}, "sites": [["Cs", "4i", 0.3353, 0, 0.1702], ["Rb", "2a", 0, 0, 0], ["Rb", "4i", 0.3325, 0, 0.6643], ["In", "2c", 0, 0, 0.5], ["Cl", "4i", 0.1629, 0, 0.0936], ["Cl", "4i", 0.1635, 0, 0.5692], ["Cl", "4i", 0.495, 0, 0.7416]], "relaxed_in": "r²SCAN+rVV10", "starting_structure": "a calculated one from the Alexandria database"}, "values": {"band_gap_eV": 4.39, "gap_type": "indirect", "valence_top_at": "zone-boundary point k = (0.5, 0.5, −0.5)", "conduction_bottom_at": "zone-boundary point k = (0, 0, 0.5)", "least_direct_gap_eV": 4.54, "least_direct_gap_at": "zone-boundary point k = (0, 0, 0.5)", "band_gap_with_spin_orbit_eV": 4.37}, "ground_state": {"method": "r²SCAN+rVV10", "program": "dft", "energy_above_hull_meV_per_atom": 58, "band_gap_eV": 3.77, "magnetic_order": "none"}, "notes_on_the_results": {"notes": ["The gap with spin–orbit coupling is HSE06's, less the 0.02 eV that the coupling takes from the gap in r²SCAN on this structure."], "on_the_method": {"known_error": "In our tests on ten ionic halides to which it gave 4 to 6 eV, HSE06 was 1.1 to 2.6 eV narrower than the measured band gap."}}, "run_times": {"this_property": ["HSE06 single point with band energies (12 atoms, 15 k-points, bands at 8 k-points): 10 s on 16 vCPUs (AMD EPYC).", "r²SCAN single point, 2 runs (12 atoms): 6 s (24 k-points) and 32 s (96 k-points) on 4 vCPUs.", "r²SCAN single point with band energies, 2 runs (12 atoms, 24 k-points): 6 s (bands at 75 k-points) and 13 s (bands at 50 k-points) on 16 vCPUs.", "r²SCAN single point with band energies (12 atoms, 24 k-points, bands at 26 k-points): 10 s on 4 vCPUs (AMD EPYC).", "r²SCAN+SOC single point with band energies (12 atoms, 24 k-points, with a search for the band edges over many further k-points): 20 s on 16 vCPUs (Intel Xeon).", "Together these used 16 vCPU-minutes.", "Of these, the runs added for a study of the band edges with spin–orbit coupling (methods run: r²SCAN, r²SCAN+SOC) used 14 vCPU-minutes.", "A calculation may also rest on runs that weren't added for it."]}}